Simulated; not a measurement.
{"formula": "Zr3SnCN", "space_group": "P-3m1", "property": "orbital make-up of the electronic states", "method": {"name": "r²SCAN, with Löwdin's projections of the states", "program": "our DFT code", "known_error": "In our tests on 61 crystals, our DFT code and VASP agreed within 0.05 eV on a centre and 1 point on a share nine times in ten, but another choice of orbitals often changes a share by 10 to 60% of itself, and typically moves a centre by 0.1 eV, or by 0.3 for an early metal's d and 0.7 for a metal's p."}, "notes": ["Our DFT code projects the states on free atoms' orbitals, made orthogonal by Löwdin's method, and our own script averages over energy, so counts and shares are approximate.", "A shell's centre is the mean energy of the middle 80% of its filled states, over all its element's atoms, and its marks are the means around their 10% and 90% points. Its count includes its share of the bonds, so a formally empty shell has one too.", "What a shell has below the lowest energy that is counted, as in the 2s bands of N, O and F, is left out, so its count can be short.", "Energies are from the Fermi level, and states are counted down to −12 eV, or −17 for Sn 5s. A shell may have gaps between its marks, so its centre is a mean and needn't be a level. Weight in a distant band can pull a mark far out, and the centre too.", "Densities of states are of both spins, and are converged to about 5%, except beside narrow peaks and in dips. Those at the Fermi level are averaged over about 0.1 eV, so beside a steep edge they take in its tail.", "The rest of the states lies in shells that aren't named, such as most elements' outer s, or in no orbital, as between the atoms. Most metals' empty p shells aren't projected on, so their neighbours' counts and shares take in part of that weight.", "These states are calculated without spin–orbit coupling, which would split Sn 5p."], "structure": {"cell": {"a": 3.31, "c": 20.109}, "sites": [["Zr", "1a", 0, 0, 0], ["Zr", "1b", 0, 0, 0.5], ["Zr", "2d", "1/3", "2/3", 0.1297], ["Zr", "2d", "1/3", "2/3", 0.3706], ["Sn", "2c", 0, 0, 0.251], ["C", "2d", "1/3", "2/3", 0.93], ["N", "2d", "1/3", "2/3", 0.5636]], "relaxed_in": "r²SCAN", "starting_structure": "a calculated one from the Open Quantum Materials Database"}, "values": {"filled_shells": {"Zr 4d": {"electrons_per_atom": 2.8, "centre_eV": -3.15, "lower_mark_eV": -7.2, "upper_mark_eV": -0.6}, "Sn 5s": {"electrons_per_atom": 1.4, "centre_eV": -7.77, "lower_mark_eV": -10.1, "upper_mark_eV": -3.8}, "Sn 5p": {"electrons_per_atom": 2.7, "centre_eV": -3.25, "lower_mark_eV": -7.3, "upper_mark_eV": -1.5}, "C 2p": {"electrons_per_atom": 3.3, "centre_eV": -3.3, "lower_mark_eV": -4.7, "upper_mark_eV": -2.2}, "N 2p": {"electrons_per_atom": 4.1, "centre_eV": -5.19, "lower_mark_eV": -6.4, "upper_mark_eV": -3.8}}, "states_at_the_fermi_level_per_eV_per_atom": 0.22, "mean_states_per_eV_per_atom_in_ranges_from_the_fermi_level": {"−1.5 to 0 eV": 0.29, "−0.3 to 0 eV": 0.26, "0 to 0.3 eV": 0.27, "0 to 1.5 eV": 0.45}, "shares_at_the_fermi_level_percent": {"Zr 4d": 76, "Sn 5p": 10, "N 2p": 5, "C 2p": 3, "Sn 5s": 1, "the rest": 4}, "states_at_the_fermi_level_per_eV_per_atom_of_its_element": {"Zr 4d": 0.33, "Sn 5s": 0.015, "Sn 5p": 0.13, "C 2p": 0.044, "N 2p": 0.066}}, "ground_state": {"method": "r²SCAN", "program": "our DFT code", "energy_above_hull_meV_per_atom": 43, "magnetic_order": "none"}, "notes_on_the_results": {"notes": ["Within 1.5 eV of the Fermi level the density of states, per eV and atom and averaged over about 0.1 eV, is highest (0.74) at the upper end of that range. Within 1.5 eV of the Fermi level it is lowest (0.19) at −1.05 eV."]}, "run_times": {"this_property": ["Our DFT code, r²SCAN single point with density of states (12 atoms, 432 k-points, 2,116-point k-mesh for the density of states): 22 s on 16 vCPUs (AMD EPYC)."]}}